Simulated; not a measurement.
{"film": "amorphous In–Zn oxide (In:Zn = 2:1)", "defect": "an oxygen vacancy", "method": "Plane-wave PAW DFT in VASP 6.6.1, with the potentials In_d, Ga_d_GW, Zn, O and H, at 450 eV, in a periodic amorphous cell of about 72 metal atoms, made self-consistent at the one k-point (¼, ¼, ¼). Each run begins with a rough one in PBEsol, which in a charged cell gives a BRMIX warning, as it starts from neutral atoms. Every run is a single point at a structure that r²SCAN relaxed in our DFT code, in a cell that a learned potential had quenched. A defect's structure is a minimum from a search about one site. It needn't be the lowest there, nor its charge the stable one. The cell has one defect for about 100 O, and a uniform background cancels any charge. Its O are matched to the perfect film's by the least movement, which also names any vacant site, and a distance from the defect is from the nearest of that site and its H. The O K edge is the absorption of X-rays by one O's 1s electron, in the dipole approximation, as the mean of three polarisations. The cell is made self-consistent, without spin, with a whole 1s electron or half of one taken from that O and from the cell, in the meta-GGA r²SCAN or LAK. With that density held, the empty levels are found at four special k-points. A line's energy is its level, plus the cost in total energy of the whole hole in the same functional, plus one constant for each method, which puts crystalline ZnO's highest peak at 537.6 eV, the median of seven published spectra, which span 1.1 eV. Lines are Gaussians, 1 eV wide at half height, and there are no vibrations or excitations of a second electron. Everything is for 528 to 548 eV. The edge is where the cross-section first reaches 0.25 Mb, the mean energy is weighted by it, and a peak is a maximum that stands out by 3% of the highest. An initial-state shift is the depth of r²SCAN's 1s level with no hole, less the mean in the perfect cell. For that, the levels of the half of the atoms that lie furthest from the defect are aligned with the perfect cell's. The O is the hydroxyl's, or at a vacancy the one within 4 Å whose level the vacancy changes most, up or down. It's compared with the O at the same site of the perfect film. A film's spectrum would be the mean over all its O. The initial-state shifts aren't corrected for the charged defect's periodic images or background. In, Ga and Zn count as bonded to O within 2.65, 2.35 and 2.5 Å, and to H within 2.45, 2.2 and 2.25, and H to O within 1.3.", "film's_making": "The film is modelled by 8 cubic, periodic and stoichiometric cells of 168 atoms, with no surface and no hydrogen of their own. A learned potential cooled each from a melt, at 30 K/ps from 1,900 to 700 K, at no pressure. Most compositions were cooled more slowly, but those like this one then tend to crystallise. r²SCAN relaxed the cells to zero pressure, though a cube keeps a shear stress of about 1 GPa, and aged them: it put a vacancy (neutral, and +2) or a proton at each O, or a hydride beside each metal atom, relaxed, undid that and relaxed again, and kept any form that was over 0.04 eV lower with no O–O or metal–metal bond. A wider search can still find lower ones. A sputtered or ALD film isn't made so, and its structure may differ.", "known_errors": "At three sites in r²SCAN with a whole hole, a 3×3×3 mesh in place of the four k-points changed the cross-section by 1% on average, and moved the edge and peaks by at most 0.1 eV, though a faint peak can come or go. No larger cell was tried, and no second code has repeated a spectrum.", "lab_check": "Six measured peaks of crystalline β-Ga₂O₃, In₂O₃ and Mg(OH)₂ were compared with our nearest ones. On the scale that we had fixed beforehand, from the highest peaks of ZnO and MgO, r²SCAN's with a whole hole were 1.0 eV off on average, or 30% of the peaks' spacing, which misses our bar of 15%. That matched different peaks of MgO, so after seeing the spectra we set the scale here on ZnO alone. On it the miss is 0.5 eV (15%) with a whole hole in either functional, which is no fresh test. Half a hole does as well on the oxides, but gives no separate first peak in the hydroxide. The heights weren't checked, and we found no measured spectrum of a film like these or of a defect.", "series": "O K edges: oxygen vacancies in amorphous In–Zn oxide (In:Zn = 2:1)", "cell": {"name": "cell 3, site 147", "atoms_with_no_defect": "In48 Zn24 O96", "side_Å": 13.03, "film's_density_g/cm³": 6.48}, "charge": "+2", "metals_about_the_vacant_site_in_the_perfect_film": "In3Zn", "atoms_within_4_Å_of_the_defect_or_described_below,_by_their_numbers_in_this_cell,_xyz_in_Å": "the vacant site: 0.00 0.00 0.00; O 88: -0.86 1.04 -0.85; In 32: -0.30 2.13 0.84; O 146: 1.82 -0.59 1.36; In 11: 0.54 -2.16 1.10; O 102: -0.35 -2.36 -0.74; In 1: 2.55 0.05 -0.56; In 22: -0.22 -1.24 -2.53; O 103: 1.55 1.59 -1.77; Zn 55: -2.58 0.28 -1.31; O 132: -1.26 -1.48 2.30; O 141: 1.91 -1.03 -2.30; O 97: 0.99 1.74 2.51; In 19: -0.43 2.07 -2.69; O 82: -2.47 -1.42 -2.19; In 47: -2.82 0.03 2.22; O 166: -3.56 0.44 0.33; O 164: -1.75 1.83 2.58; O 120: 1.32 3.55 0.51; Zn 68: -2.09 -3.10 -1.07; O 96: 3.50 1.82 0.33; In 5: 2.17 0.06 3.35; O 85: 0.08 0.39 -3.97", "about_this_form": ["The film doesn't go back once this defect is undone, so its changes include a lasting rearrangement."], "O": "atom 102", "is": "the most changed O within 4 Å", "neighbours_(and_how_many_O_each_metal_has)": "Zn at 1.92 Å (4 O), In at 2.05 Å (5 O), In at 2.12 Å (5 O)", "from_the_defect_Å": 2.5, "in_the_perfect_film": "Zn at 1.94 Å (4 O), In at 2.17 Å (5 O), In at 2.28 Å (5 O), In at 2.33 Å (5 O)", "moved_from_there_Å": 0.52, "initial-state_shift_in_r²SCAN_eV": -0.35, "of_which_the_change_from_the_perfect_film_eV": -0.54, "absorption_in_the_perfect_film": {"cross-section_in_Mb_at_every_0.5_eV_from_528_eV": {"r²SCAN, whole hole": "0.00 0.00 0.00 0.00 0.01 0.03 0.11 0.28 0.53 0.73 0.89 0.93 0.86 0.77 0.69 0.63 0.61 0.70 0.81 0.79 0.63 0.51 0.50 0.55 0.57 0.54 0.50 0.47 0.49 0.55 0.53 0.45 0.43 0.44 0.37 0.30 0.30 0.32 0.32 0.30 0.29", "r²SCAN, half a hole": "0.00 0.00 0.00 0.01 0.03 0.09 0.20 0.37 0.52 0.70 0.88 0.97 0.97 0.87 0.77 0.73 0.77 0.87 0.97 0.89 0.72 0.66 0.69 0.72 0.68 0.62 0.57 0.56 0.64 0.70 0.62 0.54 0.55 0.51 0.42 0.39 0.40 0.39 0.36 0.34 0.35", "LAK, whole hole": "0.00 0.00 0.00 0.00 0.01 0.04 0.12 0.30 0.55 0.74 0.88 0.89 0.82 0.75 0.67 0.59 0.58 0.68 0.78 0.75 0.60 0.48 0.47 0.53 0.55 0.54 0.50 0.46 0.46 0.53 0.52 0.45 0.42 0.42 0.36 0.30 0.30 0.32 0.31 0.30 0.29"}, "peaks_in_eV_(and_Mb)": {"r²SCAN, whole hole": "533.3 (0.94), 537.2 (0.82), 539.9 (0.57), 542.6 (0.56), 546.7 (0.32)", "r²SCAN, half a hole": "533.7 (0.99), 537.1 (0.97), 539.4 (0.72), 542.4 (0.70)", "LAK, whole hole": "533.2 (0.90), 537.1 (0.79), 540.0 (0.55), 542.7 (0.54)"}, "edge_eV": {"r²SCAN, whole hole": 531.43, "r²SCAN, half a hole": 531.16, "LAK, whole hole": 531.38}, "mean_energy_eV": {"r²SCAN, whole hole": 538.4, "r²SCAN, half a hole": 538.55, "LAK, whole hole": 538.39}}, "absorption_with_the_defect": {"cross-section_in_Mb_at_every_0.5_eV_from_528_eV": {"r²SCAN, whole hole": "0.00 0.00 0.00 0.01 0.03 0.09 0.21 0.39 0.57 0.74 0.80 0.76 0.74 0.66 0.57 0.54 0.54 0.63 0.76 0.76 0.64 0.54 0.55 0.64 0.66 0.57 0.48 0.48 0.52 0.51 0.46 0.42 0.38 0.35 0.37 0.39 0.39 0.35 0.30 0.27 0.28", "r²SCAN, half a hole": "0.00 0.00 0.01 0.03 0.08 0.16 0.28 0.40 0.55 0.73 0.82 0.83 0.81 0.73 0.69 0.65 0.61 0.70 0.85 0.86 0.72 0.63 0.72 0.81 0.77 0.66 0.63 0.66 0.65 0.62 0.56 0.49 0.44 0.45 0.47 0.48 0.45 0.38 0.34 0.33 0.31", "LAK, whole hole": "0.00 0.00 0.00 0.01 0.03 0.10 0.24 0.42 0.61 0.77 0.79 0.73 0.71 0.63 0.55 0.51 0.52 0.63 0.76 0.72 0.60 0.51 0.52 0.61 0.63 0.56 0.47 0.45 0.50 0.50 0.44 0.41 0.38 0.35 0.38 0.39 0.38 0.33 0.28 0.27 0.27"}, "peaks_in_eV_(and_Mb)": {"r²SCAN, whole hole": "532.9 (0.81), 537.2 (0.78), 539.8 (0.66), 542.1 (0.53), 545.7 (0.39)", "r²SCAN, half a hole": "533.4 (0.83), 537.3 (0.88), 539.6 (0.81), 541.6 (0.66), 545.4 (0.48)", "LAK, whole hole": "532.8 (0.81), 537.1 (0.77), 539.8 (0.64), 542.2 (0.51), 545.5 (0.39)"}, "edge_eV": {"r²SCAN, whole hole": 531.12, "r²SCAN, half a hole": 530.89, "LAK, whole hole": 531.04}, "mean_energy_eV": {"r²SCAN, whole hole": 538.45, "r²SCAN, half a hole": 538.59, "LAK, whole hole": 538.38}}, "change_from_the_perfect_film_eV": {"edge": {"r²SCAN, whole hole": -0.3, "r²SCAN, half a hole": -0.27, "LAK, whole hole": -0.34}, "mean energy": {"r²SCAN, whole hole": 0.05, "r²SCAN, half a hole": 0.04, "LAK, whole hole": -0.01}}, "run_times": ["r²SCAN ground state, with core levels and field gradients, in VASP, 2 runs (167 to 168 atoms): 779 to 929 s each on 16 vCPUs (AMD EPYC, Intel Xeon).", "r²SCAN single point with a core hole, and its absorption at that density, in VASP, 2 runs (167 to 168 atoms): 1,958 to 2,044 s each on 16 vCPUs (AMD EPYC, Intel Xeon).", "r²SCAN single point with half a core hole, and its absorption at that density, in VASP, 2 runs (167 to 168 atoms): 1,980 to 2,104 s each on 16 vCPUs (AMD EPYC, Intel Xeon).", "LAK single point with a core hole, and its absorption at that density, in VASP, 2 runs (167 to 168 atoms): 2,218 to 2,242 s each on 16 vCPUs (AMD EPYC, Intel Xeon).", "LAK ground state, with core levels and field gradients, in VASP, 2 runs (167 to 168 atoms): 497 to 573 s each on 16 vCPUs (AMD EPYC, Intel Xeon)."]}